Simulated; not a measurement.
{"formula": "VCr2Ga", "space_group": "P4_2/mmc", "property": "plasma frequency and Fermi velocity", "method": {"name": "r²SCAN", "program": "The DFT code and BoltzTraP2 26.3.1", "known_error": "In our tests on 28 metals, its plasma frequencies missed the measured ones by 13% in the median and were mostly too high, most of all in the magnets Fe and FeSn, at 1.7 and 2.6 times the measured."}, "notes": ["BoltzTraP2 interpolated the bands from 477 irreducible k-points. The sums over the Fermi surface are at 300 K, without spin–orbit coupling, averaged over magnetic domains. The plasma frequency is Drude's, unscreened. All electrons are taken to have one mean free path λ, which isn't calculated. Correlations that make electrons heavier are left out.", "These are the figures of the magnetic order that is given, and can change much with that order.", "The remaining notes are on the crystal's structure and ground state.", "r²SCAN puts the magnetic metals Cr, Fe and Co too low in energy beside many of their compounds, so one that has been made can seem unstable, most of all where that element is among its competing phases.", "r²SCAN can give a metal moments that are too large, or that the real one lacks, and can choose the wrong order.", "r²SCAN's large moments on Cr made several metals' volumes over 5% too large in our tests."], "caution": "The crystal's structure or ground state is in some doubt; see the notes after the results.", "structure": {"cell": {"a": 4.857, "c": 4.779}, "sites": [["V", "2e", 0, 0, 0.25], ["Cr", "4k", 0.2502, 0.5, 0.5], ["Ga", "2c", 0, 0.5, 0]], "relaxed_in": "r²SCAN", "starting_structure": "a calculated one from the Open Quantum Materials Database"}, "values": {"plasma_frequency_eV": 2.58, "rms_fermi_velocity_1e5_m_per_s": 2.91, "resistivity_times_mean_free_path_1e-16_ohm_m2": 22.5, "lowest_plasma_frequency_eV": 2.51, "highest_plasma_frequency_eV": 2.61, "resistivity_times_mean_free_path_along_best_axis_1e-16_ohm_m2": 20.9, "resistivity_times_mean_free_path_along_worst_axis_1e-16_ohm_m2": 26.5}, "ground_state": {"method": "r²SCAN", "program": "dft", "energy_above_hull_meV_per_atom": 61, "magnetic_order": "antiferromagnetic"}, "notes_on_the_results": {"notes": ["The plasma frequency is 2.61 eV in the ab plane and 2.51 along c, with a root mean square of 2.58. On their own k-mesh, these sums have 0.42 states per eV and atom at the Fermi level.", "The resistivity times λ is 20.9 × 10⁻¹⁶ Ω m² in the ab plane and 26.5 along c, with a harmonic mean of 22.5.", "The remaining notes are on the crystal's structure and ground state.", "Another structure of this formula, one built by analogy with a form of Mn₂VGa, in space group Fm-3m, lies 44 meV per atom below the crystal.", "In its magnetic order, a distortion strains the crystal by up to 0.9% and shifts atoms by up to 0.05 Å, which is averaged out in the structure that is given."]}, "run_times": {"this_property": ["r²SCAN single point with band energies, 3 runs (8 atoms, 768 k-points, spin-polarised): from 1.9 min (bands at 185 k-points) to 7.2 min (bands at 320 k-points) on 4 vCPUs (Intel Xeon), summing to 12 min.", "BoltzTraP2, band interpolation and Boltzmann transport, 2 runs (8 atoms): 4 s (6 bands, 185 irreducible k-points) and 5 s (8 bands, 477 irreducible k-points) on 4 vCPUs (AMD EPYC).", "Together these used 47 vCPU-minutes."]}}